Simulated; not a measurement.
{"formula": "BaCa6Mg6", "space_group": "Immm", "property": "Bader charges", "method": {"name": "r²SCAN, with Bader's analysis of the density", "program": "our DFT code", "known_error": "In our tests on over 100 crystals, our DFT code's and VASP's mean charges of an element differed by 0.01 e in the median, and by about 0.3 e at most, in perchlorates, where our DFT code's match a calculation with all the electrons."}, "notes": ["Sites are numbered by element in the order of the structure's list, and are given only where an element's atoms differ by 0.05 e or more.", "A Bader charge is not an oxidation state: in a salt it's usually smaller, and in an alloy it also counts how the atoms share the space.", "Our own script averages the atoms' charges, and gives any maximum of the density on a bond between two like atoms of a non-metal or metalloid to those atoms.", "Electrons between the atoms, as in an electride, count as an atom's unless the density has a maximum there."], "structure": {"cell": {"a": 6.596, "b": 11.567, "c": 11.707}, "sites": [["Ba", "2a", 0, 0, 0], ["Ca", "4g", 0, 0.3484, 0], ["Ca", "4h", 0, 0.3122, 0.5], ["Ca", "4i", 0, 0, 0.342], ["Mg", "4j", 0.5, 0, 0.2313], ["Mg", "8k", 0.25, 0.25, 0.25]], "relaxed_in": "r²SCAN", "starting_structure": "a calculated one from the Alexandria database"}, "values": {"mean_charges_e": {"Ba": 0.92, "Ca": 1.1, "Mg": -1.24}, "charges_of_unlike_sites_e": {"Mg1": -1.17, "Mg2": -1.27}, "mean_basin_volumes_Å3": {"Ba": 37.7, "Ca": 21.1, "Mg": 46.8}, "electrons_outside_the_atoms_per_formula_unit": 0.09}, "ground_state": {"method": "r²SCAN", "program": "our DFT code", "energy_above_hull_meV_per_atom": 46, "magnetic_order": "none"}, "notes_on_the_results": {"notes": ["The density has maxima away from the nuclei, whose 0.09 electrons per formula unit belong to no atom."]}, "run_times": {"this_property": ["Our DFT code, r²SCAN single point with Bader charges (13 atoms, 256 k-points): 15 s on 16 vCPUs (AMD EPYC)."]}}